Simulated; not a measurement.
{"formula": "Pt2CuZn8", "space_group": "Immm", "property": "Bader charges", "method": {"name": "r²SCAN, with Bader's analysis of the density", "program": "our DFT code", "known_error": "In our tests on over 100 crystals, our DFT code's and VASP's mean charges of an element differed by 0.01 e in the median, and by about 0.3 e at most, in perchlorates, where our DFT code's match a calculation with all the electrons."}, "notes": ["Sites are numbered by element in the order of the structure's list, and are given only where an element's atoms differ by 0.05 e or more.", "A Bader charge is not an oxidation state: in a salt it's usually smaller, and in an alloy it also counts how the atoms share the space.", "Our own script averages the atoms' charges, and gives any maximum of the density on a bond between two like atoms of a non-metal or metalloid to those atoms.", "Electrons between the atoms, as in an electride, count as an atom's unless the density has a maximum there.", "The values leave out spin–orbit coupling."], "values": {"mean_charges_e": {"Pt": -1.18, "Cu": -0.15, "Zn": 0.31}, "charges_of_unlike_sites_e": {"Zn1": 0.21, "Zn2": 0.3, "Zn3": 0.37}, "mean_basin_volumes_Å3": {"Pt": 20.8, "Cu": 13.2, "Zn": 12.9}}, "structure": {"cell": {"a": 4.127, "b": 7.22, "c": 10.613}, "sites": [["Pt", "4i", 0, 0, 0.2882], ["Cu", "2a", 0, 0, 0], ["Zn", "4h", 0, 0.1846, 0.5], ["Zn", "4j", 0.5, 0, 0.1349], ["Zn", "8l", 0, 0.2923, 0.1481]], "relaxed_in": "r²SCAN", "starting_structure": "a calculated one from the Alexandria database"}, "ground_state": {"method": "r²SCAN", "program": "our DFT code", "energy_above_hull_meV_per_atom": 48, "magnetic_order": "none"}, "run_times": {"this_property": ["Our DFT code, r²SCAN single point with Bader charges (11 atoms, 540 k-points): 67 s on 4 vCPUs (AMD EPYC)."]}}